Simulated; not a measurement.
{"formula": "InGa2AlS6", "space_group": "C2/c", "property": "spin–orbit splittings at the band edges", "method": {"name": "r²SCAN with spin–orbit coupling", "program": "dft", "known_error": "In our tests on 11 semiconductors with no atom heavier than tellurium, r²SCAN's split-off energies were typically 5% under the measured ones (in Carrier and Wei, arXiv:cond-mat/0403409), while its gaps are usually too narrow, and its spin splittings have had only one test against measurement (Sakano et al., arXiv:1205.3005)."}, "notes": ["The bands, and so the gap, were made self-consistent with spin–orbit coupling, with no atom moved.", "The crystal has an inversion, which with time reversal keeps every level twofold, so no band's spins are split.", "The remaining notes are on the crystal's structure and ground state.", "The gap in r²SCAN is typically 20 to 30% too narrow, by our tests."], "values": {"r²SCAN_gap_without_the_coupling_eV": 1.75, "r²SCAN_gap_with_the_coupling_eV": 1.75, "valence_top_at": "Γ", "conduction_bottom_at": "Γ", "valence_spin_splitting_meV": 0, "valence_spin_splitting_coefficient_α_eV_Å": 0, "conduction_spin_splitting_meV": 0, "conduction_spin_splitting_coefficient_α_eV_Å": 0}, "structure": {"cell": {"a": 11.957, "b": 10.953, "c": 6.369, "beta": 102.04}, "sites": [["In", "4e", 0, 0.2326, 0.25], ["Ga", "8f", 0.192, 0.0935, 0.8027], ["Al", "4e", 0, 0.5976, 0.25], ["S", "8f", 0.1085, 0.4213, 0.1141], ["S", "8f", 0.1273, 0.2663, 0.6228], ["S", "8f", 0.1314, 0.0768, 0.1133]], "relaxed_in": "r²SCAN", "starting_structure": "a calculated one from the Alexandria database"}, "ground_state": {"method": "r²SCAN", "program": "dft", "energy_above_hull_meV_per_atom": 43, "magnetic_order": "none"}, "notes_on_the_results": {"notes": ["Without the coupling, neither edge is a threefold level that lies clear of the other bands, so no split-off energy is given."]}, "run_times": {"this_property": ["r²SCAN+SOC single point with band energies (20 atoms, 30 k-points, with a search for the band edges over many further k-points): 20 s on 16 vCPUs (AMD EPYC)."]}}